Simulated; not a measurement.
{"formula": "BiGa3(BO3)4", "space_group": "R32", "property": "dielectric response", "method": {"name": "r²SCAN perturbation theory, at 0 K", "program": "dft", "known_error": "In our tests of r²SCAN on salts of Pb or Bi, without spin–orbit coupling, the static permittivity was typically 17% from the measured one and up to 68% (12 crystals), and no electronic permittivity under 10 was compared with a measurement."}, "notes": ["The indices and the reflectance, at normal incidence, hold well below the gap and above the vibrations, and the polarisability is by Clausius and Mossotti's relation. A single permittivity is a mean over directions, and the single index and the reflectance follow from the mean electronic permittivity. The principal indices are listed lowest first, and the birefringence is their spread.", "Tensors have x along a and y in the plane of a and b, and a Born tensor is that of the atom at its site's listed position, with a row for each direction of the field. An element's sites are numbered in the structure's order.", "The listed frequencies are harmonic, at Γ and transverse, with each degenerate set given once. Stability away from Γ wasn't calculated.", "The static permittivity is for a cell that keeps its shape, so it leaves out any part from a piezoelectric strain.", "The remaining notes are on the crystal's structure and ground state.", "With spin–orbit coupling a gap in r²SCAN is usually too narrow, so it needn't be nearer the real one than the gap without."], "values": {"static_permittivity": 13.5, "electronic_permittivity": 3.71, "ionic_permittivity": 9.8, "refractive_index": 1.93, "principal_refractive_indices": [1.859, 1.958, 1.958], "birefringence": 0.099, "reflectance_below_the_gap": 0.1, "electronic_polarisability_Å3_per_formula_unit": 22.1, "static_permittivity_tensor": [[12.2, 0, 0], [0, 12.2, 0], [0, 0, 16.1]], "electronic_permittivity_tensor": [[3.83, 0, 0], [0, 3.83, 0], [0, 0, 3.46]], "born_charges_e": [{"site": "Bi", "mean": 4.58, "tensor": [[4.53, 0, 0], [0, 4.53, 0], [0, 0, 4.7]]}, {"site": "Ga", "mean": 3.5, "tensor": [[3.35, 0, 0], [0, 3.57, 0.23], [0, 0.13, 3.57]]}, {"site": "B1", "mean": 2.35, "tensor": [[3.08, 0, 0], [0, 3.08, 0], [0, 0, 0.9]]}, {"site": "B2", "mean": 2.24, "tensor": [[2.42, 0, 0], [0, 3.44, 0.22], [0, -0.24, 0.85]]}, {"site": "O1", "mean": -1.92, "tensor": [[-2.62, 0, 0], [0, -1.73, -0.12], [0, -0.09, -1.42]]}, {"site": "O2", "mean": -1.92, "tensor": [[-2.89, 0, 0], [0, -1.41, -0.3], [0, -0.21, -1.48]]}, {"site": "O3", "mean": -2.1, "tensor": [[-2.71, 0.22, -0.11], [0.27, -1.9, -0.72], [0.08, -0.71, -1.69]]}], "infrared_active_frequencies_cm-1": [51, 86, 135, 162, 174, 195, 197, 219, 248, 258, 261, 276, 316, 365, 391, 393, 405, 427, 461, 587, 636, 641, 676, 681, 732, 758, 975, 1222, 1257, 1287, 1314], "permittivity_that_each_adds": [1.08, 1.33, 1.22, 0.01, 0.21, 0.07, 0.0, 0.26, 0.91, 0.42, 0.38, 1.01, 1.25, 0.0, 0.47, 0.09, 0.13, 0.01, 0.02, 0.01, 0.0, 0.0, 0.05, 0.22, 0.03, 0.03, 0.01, 0.29, 0.07, 0.0, 0.24], "other_optical_frequencies_cm-1": [182, 290, 487, 638, 952, 1002, 1272], "highest_polar_longitudinal_frequency_cm-1": 1428}, "structure": {"cell": {"a": 9.512, "c": 7.479}, "sites": [["Bi", "3a", 0, 0, 0], ["Ga", "9d", 0.5529, 0, 0], ["B", "3b", 0, 0, 0.5], ["B", "9e", 0.4455, 0, 0.5], ["O", "9e", 0.5905, 0, 0.5], ["O", "9e", 0.8545, 0, 0.5], ["O", "18f", 0.0285, 0.2165, 0.1867]], "relaxed_in": "r²SCAN", "starting_structure": "a calculated one from the Alexandria database"}, "ground_state": {"method": "r²SCAN", "program": "dft", "energy_above_hull_meV_per_atom": 8, "magnetic_order": "none"}, "notes_on_the_results": {"notes": ["Of the 9.80 that the ions add to the mean permittivity, 1.33 comes from the vibration at 86 cm⁻¹ (kinetic energy 57% Bi, 22% Ga and 18% O), 1.25 from that at 316 cm⁻¹ (80% O and 14% Ga) and 1.22 from that at 135 cm⁻¹ (55% O, 21% Bi and 19% Ga). The lowest vibration that adds 0.1 or more is at 51 cm⁻¹ (41% Bi, 37% O and 19% Ga), and adds 1.08. The polar vibrations' mean frequency, weighted by what each adds and taken over inverse squares, is 116 cm⁻¹.", "The lowest optical vibration's kinetic energy is 41% Bi, 37% O and 19% Ga, and the highest one's 72% B and 28% O.", "The remaining notes are on the crystal's structure and ground state.", "Without spin–orbit coupling, a wide gap in r²SCAN of an oxide of Bi is typically within about 10% of the measured edge of absorption."]}, "run_times": {"this_property": ["r²SCAN DFPT Γ-point phonons, permittivity and Born charges with their ground state (20 atoms, 54 k-points, further k-points of its own for the field's response): 38 s on 16 vCPUs (AMD EPYC)."]}}